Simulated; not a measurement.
{"formula": "MgMnP2O7", "space_group": "P-1", "property": "magnetic ordering temperature, exchange couplings and magnons", "method": {"name": "r²SCAN+U (U = 1.7 eV on Mn) fit to collinear orders' energies, with a classical Monte Carlo", "program": "The DFT code and UppASD 6.0.2", "known_error": "On oxides and fluorides with a U it was mostly too low, and came within a quarter of the measured ordering temperature for 7 of 9 in our first test but only 1 of 11 in a second, where it gave 0.1 to 2 times the measured one, and it was far too high for a ferromagnetic iodide."}, "notes": ["The couplings are from the energies of collinear orders, with the relaxed crystal held. 22 runs were made, in cells of up to 44 atoms. The k-meshes have 20 to 48 points.", "The magnons are from linear spin-wave theory without anisotropy.", "The Curie–Weiss temperature is much rougher than an ordering temperature, and can have the wrong sign where couplings compete.", "A coupling's neighbours are the number of such pairs that an atom of its first site has, on average.", "With the same couplings, quantum spins S would have mean-field and Curie–Weiss temperatures (S + 1)/S times as large as these classical ones.", "With a U the couplings and magnons may still be too strong. Classical spins order too low, which can hide that in the temperature.", "The remaining notes are on the crystal's structure and ground state.", "In our tests on oxides of divalent Mn or Ni, the gap in r²SCAN with a U was mostly too narrow, by up to 1.8 eV.", "r²SCAN+U can choose the wrong magnetic order, or give one to a crystal that really has none."], "caution": "Some of these results are doubtful; see the notes after them.", "structure": {"cell": {"a": 5.323, "b": 6.516, "c": 7.435, "alpha": 80.29, "beta": 84.72, "gamma": 72.49}, "sites": [["Mg", "2i", 0.1727, 0.3465, 0.3547], ["Mn", "2i", 0.2008, 0.8425, 0.8442], ["P", "2i", 0.2791, 0.8101, 0.3884], ["P", "2i", 0.2926, 0.3149, 0.9172], ["O", "2i", 0.1101, 0.6543, 0.4233], ["O", "2i", 0.1184, 0.0468, 0.3359], ["O", "2i", 0.1382, 0.5378, 0.8248], ["O", "2i", 0.1437, 0.147, 0.9279], ["O", "2i", 0.3948, 0.3182, 0.102], ["O", "2i", 0.4411, 0.7571, 0.2011], ["O", "2i", 0.4634, 0.779, 0.54]], "relaxed_in": "r²SCAN+U (U = 1.7 eV on Mn)", "starting_structure": "a calculated one from the Materials Project"}, "values": {"neel_temperature_K": 4.9, "mean_field_temperature_K": 10, "curie_weiss_temperature_K": -3.9, "model_keeps_the_order": true, "magnon_bandwidth_meV": 1.4, "fastest_magnon_speed_km_per_s": 0.51, "slowest_magnon_speed_km_per_s": 0.1, "mean_spins_with_what_they_induce_μB": {"Mn": 5.0}, "chief_couplings": [{"pair": "Mn–Mn", "distance_Å": 3.49, "neighbours": 1, "spins": "parallel", "J_meV": 0.89}, {"pair": "Mn–Mn", "distance_Å": 4.97, "neighbours": 1, "spins": "parallel", "J_meV": -0.1}, {"pair": "Mn–Mn", "distance_Å": 5.16, "neighbours": 1, "spins": "opposed", "J_meV": -0.99}, {"pair": "Mn–Mn", "distance_Å": 5.32, "neighbours": 2, "spins": "opposed", "J_meV": 0.03}, {"pair": "Mn–Mn", "distance_Å": 5.55, "neighbours": 1, "spins": "parallel", "J_meV": 0.05}, {"pair": "Mn–Mn", "distance_Å": 5.59, "neighbours": 1, "spins": "opposed", "J_meV": -0.18}, {"pair": "Mn–Mn", "distance_Å": 6.16, "neighbours": 1, "spins": "opposed", "J_meV": -0.02}, {"pair": "Mn–Mn", "distance_Å": 6.52, "neighbours": 2, "spins": "opposed", "J_meV": -0.33}, {"pair": "Mn–Mn", "distance_Å": 7.43, "neighbours": 2, "spins": "parallel", "J_meV": -0.02}]}, "ground_state": {"method": "r²SCAN+U", "program": "dft", "energy_above_hull_meV_per_atom": 0, "magnetic_order": "antiferromagnetic"}, "notes_on_the_results": {"notes": ["They are fitted to E = −Σ J e·e over pairs of unit vectors, so a positive J favours parallel spins. There are 11 couplings, out to 7.4 Å, which take in those of longer bonds. Of the couplings, 2 are too small to tell from none, and taken as none. The fit has no separate term for one bond within that reach, at 7.38 Å, so its coupling is either missing or taken in by others. The fit misses the energies by 0.00 meV per spin, where those energies span 2.6 meV per spin.", "All of one atom's couplings add up to: Mn +2.61 meV. In such a sum each counts as positive where it favours this order. In the model, parallel spins lie 1.8 meV per spin above this order, with the structure held.", "In the model this order is stable against every small turn, so no spiral, canting or other order lies lower."]}, "run_times": {"this_property": ["r²SCAN+U single point, 22 runs (spin-polarised): from 9 s (44 atoms, 24 k-points) to 45 s (22 atoms, 48 k-points) on 16 vCPUs, summing to 6.8 min.", "UppASD, classical Heisenberg Monte Carlo temperature scan with the model's ground state and spin waves (4 spins and 24 couplings per cell, supercells of some thousands of spins): 23 s on 16 vCPUs (AMD EPYC).", "Together these used 1.9 vCPU-hours."]}}